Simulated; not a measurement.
{"formula": "Ba2TeO5", "space_group": "C2/c", "property": "Seebeck coefficient against doping and temperature", "of": {"carriers": "holes"}, "method": {"name": "Boltzmann equation at a constant relaxation time, on r²SCAN's bands with spin–orbit coupling", "program": "The DFT code and BoltzTraP2 26.3.1", "known_error": "In our only tests with gaps over 1 eV in r²SCAN, on three oxides and TiCoSb, whose gaps reach 2.2 eV, it fell short of all 14 measured coefficients, typically by a third."}, "notes": ["BoltzTraP2 interpolated the bands from 139 k-points that symmetry leaves distinct, and misses further points near the edges by about 1 meV.", "Each mass is that of one parabolic band with as many holes and the same conductivity or Seebeck coefficient.", "The values without an axis are for grains of all orientations side by side. In so low a symmetry the axes are the conductivity's principal ones, which are found anew at each doping and temperature.", "While one sign of carrier conducts, the coefficient depends on how the relaxation time changes with energy, and not on its length. The second set of values has scattering in proportion to the density of states, which in doped crystals missed measurements by more, nearly always falling short, and sometimes had the wrong sign.", "Doping only moves the Fermi level in the static crystal's bands, which is crude at 10²¹ per cm³. Phonon drag and polarons are left out, and whether the crystal can be so doped or so heated isn't calculated.", "The remaining notes are on the crystal's structure and ground state.", "The gap in r²SCAN is typically 20 to 30% too narrow, by our tests."], "caution": "Some of these results are doubtful; see the notes after them.", "structure": {"cell": {"a": 13.034, "b": 6.119, "c": 7.661, "beta": 123.26}, "sites": [["Ba", "8f", 0.1624, 0.4948, 0.4803], ["Te", "4a", 0, 0, 0], ["O", "4e", 0, 0.8744, 0.25], ["O", "8f", 0.0543, 0.2797, 0.1232], ["O", "8f", 0.1664, 0.0958, 0.6262]], "relaxed_in": "r²SCAN", "starting_structure": "a calculated one from the Open Quantum Materials Database"}, "values": {"net_doping_per_cm3": [1e+18, 1e+19, 1e+20, 1e+21], "seebeck_coefficient_microvolt_per_K": {"300 K": [741, 543, 348, 173], "600 K": [829, 630, 432, 238], "900 K": [861, 662, 464, 266]}, "seebeck_coefficient_with_scattering_by_density_of_states_microvolt_per_K": {"300 K": [650, 452, 256, 91], "600 K": [775, 576, 380, 196], "900 K": [836, 638, 440, 248]}, "seebeck_coefficient_by_axis_microvolt_per_K": {"best conducting": {"300 K": [717, 519, 324, 156], "600 K": [820, 621, 424, 231], "900 K": [864, 665, 467, 271]}, "second": {"300 K": [733, 535, 339, 150], "600 K": [869, 671, 472, 272], "900 K": [880, 681, 483, 282]}, "third": {"300 K": [814, 616, 419, 233], "600 K": [798, 599, 401, 204], "900 K": [829, 631, 432, 234]}}, "conductivity_over_relaxation_time_1e18_per_ohm_m_s": {"300 K": [0.0051, 0.051, 0.5, 4.3], "600 K": [0.0034, 0.034, 0.34, 3.2], "900 K": [0.0027, 0.027, 0.27, 2.6]}, "conductivity_over_relaxation_time_by_axis_1e18_per_ohm_m_s": {"best conducting": {"300 K": [0.0071, 0.071, 0.69, 5.4], "600 K": [0.0041, 0.041, 0.4, 3.7], "900 K": [0.0032, 0.032, 0.32, 3.1]}, "second": {"300 K": [0.0052, 0.052, 0.51, 4.2], "600 K": [0.0032, 0.032, 0.32, 3.2], "900 K": [0.0029, 0.029, 0.29, 2.9]}, "third": {"300 K": [0.003, 0.03, 0.3, 3.2], "600 K": [0.0029, 0.029, 0.29, 2.6], "900 K": [0.002, 0.02, 0.2, 1.8]}}, "fermi_level_below_the_valence_band_top_eV": {"300 K": [-0.16, -0.1, -0.04, 0.03], "600 K": [-0.39, -0.27, -0.15, -0.02], "900 K": [-0.63, -0.45, -0.27, -0.09]}, "conductivity_mass_in_electron_masses": {"300 K": [5.5, 5.5, 5.6, 6.6], "600 K": [8.3, 8.3, 8.4, 8.9], "900 K": [10, 10, 10, 11]}, "seebeck_mass_in_electron_masses": {"300 K": [6.8, 6.8, 6.9, 7.6], "600 K": [6.7, 6.7, 6.7, 6.6], "900 K": [5.7, 5.7, 5.7, 5.6]}, "highest_power_factor_over_relaxation_time_1e10_W_per_m_K2_s": {"300 K": 13, "600 K": 18, "900 K": 18}, "doping_at_that_power_factor_per_cm3": {"300 K": 1e+21, "600 K": 1e+21, "900 K": 1e+21}, "seebeck_coefficient_at_that_power_factor_microvolt_per_K": {"300 K": 173, "600 K": 238, "900 K": 266}, "gap_of_these_bands_eV": 3.29}, "ground_state": {"method": "r²SCAN", "program": "dft", "energy_above_hull_meV_per_atom": 38, "magnetic_order": "none"}, "notes_on_the_results": {"notes": ["The holes are so heavy that they may hop rather than move in bands, which the calculation assumes.", "The bands have a gap of 3.29 eV, against a gap of 3.28 eV without spin–orbit coupling.", "Within 0.3 eV of their top, the valence bands have maxima at Γ (one valley), at a point near k = (0.01, 0.49, −0.5) (2 valleys, 0.09 eV lower), at the zone-boundary point k = (0.5, 0.5, 0) (2 valleys, 0.10 eV lower) and at a point near k = (0, 0.5, 0) (2 valleys, 0.16 eV lower). Here k is in the reciprocal axes of the conventional cell. Valleys with a barrier of under 15 meV between them count as one.", "The highest power factor is sought among the dopings of 10¹⁷ to 10²¹ per cm³ that give the coefficient the carriers' own sign, and leave the Fermi level within 0.5 eV of the gap. At 300, 600 and 900 K it is still rising at one of those limits."]}, "run_times": {"this_property": ["r²SCAN+SOC single point with band energies, 3 runs (16 atoms, 36 k-points): from 22 s (bands at 33 k-points) to 49 s (bands at 92 k-points) on 16 vCPUs (Intel Xeon), summing to 95 s.", "BoltzTraP2, band interpolation and Boltzmann transport (16 atoms, 14 bands, 139 irreducible k-points): 6 s on 4 vCPUs (AMD EPYC).", "BoltzTraP2, band interpolation and search for valleys (16 atoms, 14 bands, 139 irreducible k-points): 4 s on 4 vCPUs (AMD EPYC).", "Together these used 26 vCPU-minutes."]}}